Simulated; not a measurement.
{"formula": "BiO(IO3)", "space_group": "Pca2_1", "property": "point defect", "of": {"defect": "Mg on Bi's site"}, "method": {"name": "HSE06 supercell at one k-point, with the atoms held where r²SCAN+rVV10 left them after a search in PBEsol, and corrected for its size", "program": "VASP 6.6.1, with our DFT code for the band gap and the permittivities, and pydefect 0.10.1 for the correction"}, "notes": ["Charges from +3 to −1 were calculated, in a supercell of 96 atoms whose images lie 11.4 Å apart. There, at one mean-value k-point, away from Γ, VASP relaxed 16 defect structures with PBEsol, and then, with r²SCAN+rVV10, the best at each charge that the defect held. A relaxation stops, often at its first step in the second functional, once it is predicted to gain under 4 meV more in the first or 8 meV in the second, and that gain is counted. One that runs out of steps may have up to 50 meV left. The size correction (after Kumagai and Oba) uses a static permittivity of 17 to 41 by axis.", "This Mg has no valence electron left to give once the defect's charge is −1, so at +3 the further holes are on the host's atoms. Only the nearest neighbours are listed, so longer bonds may be left out.", "In such a compound of Bi, HSE06's gap may be too wide as well as too narrow, and the levels' depths err with it.", "The remaining notes are on the crystal's structure and ground state.", "Without spin–orbit coupling, a wide gap in r²SCAN+rVV10 of an oxide of Bi is typically within about 10% of the measured edge of absorption.", "With spin–orbit coupling a gap in r²SCAN+rVV10 is usually too narrow, so it needn't be nearer the real one than the gap without."], "caution": "Some of these results are doubtful; see the notes after them.", "structure": {"cell": {"a": 5.621, "b": 11.016, "c": 5.702}, "sites": [["Bi", "4a", 0.016, 0.1102, 0], ["I", "4a", 0.0021, 0.368, 0.4776], ["O", "4a", 0.1177, 0.2189, 0.3859], ["O", "4a", 0.1531, 0.7017, 0.227], ["O", "4a", 0.2398, 0.001, 0.7359], ["O", "4a", 0.2418, 0.4315, 0.1342]], "relaxed_in": "r²SCAN+rVV10", "starting_structure": "a measured one from the Crystallography Open Database"}, "values": {"host_band_gap_eV": 3.54, "stable_charges": null, "transition_levels": [{"charges": "+3/+2", "above_valence_band_eV": null, "below_conduction_band_eV": null}, {"charges": "+2/-1", "above_valence_band_eV": null, "below_conduction_band_eV": null}]}, "ground_state": {"method": "r²SCAN+rVV10", "program": "our DFT code", "energy_above_hull_meV_per_atom": 0, "magnetic_order": "none"}, "notes_on_the_results": {"notes": ["VASP then ran HSE06 on four of the defect's structures and on the perfect cell, with the atoms held. Those are the states that were stable in r²SCAN or might become so, and the hybrid hasn't tested any other charge. The valence-band top is the perfect cell's highest level, moved by r²SCAN's step from its k-point to the true top, and the gap of 3.5 eV is HSE06's by our DFT code. These values leave out spin–orbit coupling, which narrows the ground state's gap by 0.23 eV.", "The study in r²SCAN has these doubts. The closed shell at a charge of +1 came out unstable beside a stable open one, from whose structure it wasn't started. So a lower form or spin of it may have been missed, and its energy and levels aren't settled. A charge of 0 may be stable too, since there is only a bound on its energy. The hybrid ran only on its structures, so a level beside a charge of +1 isn't settled here either.", "As the Fermi level rises through the gap, the defect's charge seems to go from +3 to +2, then −1. (+3/+2) isn't settled, and came out 0.01 eV above the valence-band top and 3.53 eV below the conduction-band bottom. (+2/−1) isn't settled: at a charge of 0, the search for a trapped hole found only one that has at most a quarter of its orbital on any one atom, and whose depth this method can't give. Such a carrier can still be a small polaron that one atom shares with its neighbours. By r²SCAN or r²SCAN+rVV10, with the self-interaction taken out, most that we examined had over two thirds of their orbital on seven atoms. Whatever that state's energy, the charges +1 and −1 cross 0.63 eV above the valence-band top and 2.91 eV below the conduction-band bottom, so the acceptor level is at least that deep. The charge of +2 may not be stable at all, since the state at a charge of 0 may lie lower.", "Counting from the valence-band top, the study from r²SCAN+rVV10's energies, in the same gap, has (+3/+2) at 0.09 eV; (+2/−1) unsettled at 0.72 eV. Not all of that study's levels are settled.", "At a charge of −1, it has 6 O at 2.06 to 2.46 Å, where Bi had 7 O at 2.27 to 2.76 Å (of which 1 O is now 3.07 Å away), and lies 0.3 Å off the site. At a charge of +2, with one unpaired electron and 86% of the atoms' spin on two O, it has 7 O at 2.08 to 2.63 Å, where Bi had 7 O at 2.27 to 2.76 Å (of which 1 O is now 2.83 Å away), and lies 0.7 Å off the site, and one O atom has moved 1.6 Å off its site, and two O have formed a bond of 1.38 Å. At a charge of +3, it has 6 O at 2.07 to 2.23 Å, where Bi had 7 O at 2.27 to 2.76 Å (of which 2 O are now 2.57 to 2.94 Å away), and lies 0.8 Å off the site, and 2 O atoms have moved 1.2 to 1.5 Å off their sites, and two O have formed a bond of 1.39 Å.", "At a charge of +2, HSE06 leaves a force of 2.0 eV/Å, net of any in the perfect cell, on an atom, so that state might gain up to some tenths of an eV by relaxing.", "That near the valence-band top, and at so high a charge, (+3/+2) may not lie in the gap at all, given the error of the correction for the cell's size.", "These further numbers aren't settled. By HSE06's own states, at +3, +2, +1 and −1, (+2/−1) lies 0.77 eV above the valence-band top."], "on_the_method": {"known_error": "Only two deep acceptors' levels were checked, which were 0.06 and 0.13 eV deeper than measured."}}, "run_times": {"this_property": ["Our DFT code, r²SCAN single point (24 atoms, 24 k-points): 15 s on 4 vCPUs (AMD EPYC).", "Our DFT code, r²SCAN single point (24 atoms, 120 k-points): 10 s on 16 vCPUs (AMD EPYC).", "Our DFT code, r²SCAN single point with band energies, 3 runs (24 atoms, 24 k-points): from 13 s (bands at 48 k-points) to 21 s (bands at 61 k-points) on 16 vCPUs, summing to 54 s.", "Our DFT code, HSE06 single point with band energies (24 atoms, 24 k-points, bands at 4 k-points): 2.8 min on 16 vCPUs (AMD EPYC).", "Our DFT code, r²SCAN single point with band energies (24 atoms, 75 k-points, bands at 4 k-points): 31 s on 4 vCPUs (AMD EPYC).", "Our DFT code, r²SCAN DFPT Γ-point phonons, permittivity and Born charges with their ground state (24 atoms, 24 k-points, further k-points of its own for the field's response): 1.8 min on 16 vCPUs (AMD EPYC).", "Our DFT code, r²SCAN DFPT Γ-point phonons with their ground state (24 atoms, 100 k-points): 3.3 min on 16 vCPUs (AMD EPYC).", "pydefect, finite-size charge corrections, 30 runs: 2 to 3 s each on 4 vCPUs (Intel Xeon), summing to 65 s.", "Its runs, timed or not, include those on the perfect crystal, and the semilocal search for the defect's structures."]}}